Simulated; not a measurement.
{"material": "amorphous Fe₅₉Co₂₁Zr₁₃Ga₇", "nominal_atomic_percent": {"Co": 21.0, "Fe": 59.0, "Ga": 7.0, "Zr": 13.0}, "how_its_cells_were_made": "The learned potential PET-OMat-S 1.0 cooled 4 melts of about 100 atoms (starting temperature 1600 to 1800 K) at 12 to 14 K/ps, with its pressure corrected to DFT's, to 45% of their starting temperature, and then to 300 K in a few ps. VASP, in r²SCAN at one k-point, with collinear spin from a ferromagnetic start, then relaxed each glass's atoms and volume at 0 K. So fast a quench leaves more disorder than a real glass has, and the composition may really crystallise or unmix.", "cell": "Number 3 of 4. One cell's values scatter about the glass's.", "atoms_in_the_cell": {"Co": 21, "Fe": 59, "Ga": 7, "Zr": 13}, "structure": {"method": "A learned potential's quench, relaxed in r²SCAN by VASP.", "cubic_cell_side_angstrom": 11.0, "positions_angstrom": {"Co": [[9.89, 0.33, 10.84], [4.97, 8.77, 5.27], [1.96, 7.83, 8.37], [1.35, 0.35, 0.65], [5.73, 10.12, 7.03], [3.56, 2.12, 5.25], [1.11, 10.41, 7.4], [7.52, 1.16, 3.22], [5.99, 6.75, 8.52], [5.61, 4.85, 9.77], [5.06, 4.54, 0.97], [2.38, 1.42, 7.29], [3.53, 6.82, 4.15], [1.57, 3.67, 6.29], [4.41, 8.47, 9.91], [1.24, 5.59, 4.42], [2.53, 0.53, 3.03], [2.85, 6.08, 6.56], [10.66, 6.69, 8.73], [7.38, 5.39, 4.74], [5.9, 7.24, 3.72]], "Fe": [[8.49, 5.28, 9.01], [3.94, 3.02, 2.94], [8.6, 2.15, 1.05], [6.68, 3.01, 8.26], [1.18, 2.98, 8.64], [8.23, 10.7, 1.33], [10.59, 3.32, 4.97], [7.04, 7.08, 10.54], [10.15, 7.26, 2.41], [10.96, 4.78, 10.02], [1.56, 7.42, 2.93], [8.14, 7.53, 4.12], [1.68, 3.16, 3.87], [0.8, 9.86, 3.49], [1.85, 2.4, 1.7], [5.22, 5.08, 3.28], [4.1, 10.22, 1.21], [4.86, 0.9, 3.25], [10.91, 9.08, 9.7], [1.29, 1.09, 5.11], [9.55, 10.63, 8.25], [6.49, 8.99, 8.82], [6.75, 7.48, 6.33], [6.12, 0.81, 1.05], [8.93, 1.29, 5.1], [0.5, 6.28, 6.46], [6.3, 2.91, 2.13], [4.96, 1.28, 7.53], [10.46, 9.35, 1.19], [0.53, 0.67, 9.21], [3.45, 4.48, 4.86], [1.93, 9.27, 1.5], [4.32, 7.82, 7.34], [8.62, 3.55, 6.35], [10.72, 1.69, 6.89], [7.05, 3.36, 10.74], [5.09, 5.93, 5.71], [6.25, 0.44, 5.23], [8.05, 8.19, 1.62], [3.9, 1.63, 0.95], [8.59, 9.25, 10.41], [3.72, 10.83, 5.4], [7.66, 1.21, 7.07], [10.49, 4.42, 7.48], [9.72, 5.49, 4.42], [3.72, 6.3, 9.28], [1.66, 5.37, 8.46], [10.64, 8.54, 7.28], [9.08, 4.42, 0.24], [6.3, 9.43, 0.29], [10.64, 10.44, 5.59], [2.87, 1.42, 9.63], [8.57, 3.37, 3.53], [9.58, 6.91, 10.95], [9.02, 6.47, 6.57], [8.59, 7.82, 8.53], [3.5, 9.16, 3.37], [5.05, 2.4, 9.99], [4.74, 10.9, 9.93]], "Ga": [[9.17, 9.85, 3.47], [2.32, 9.72, 10.11], [10.52, 7.89, 4.8], [2.76, 5.2, 2.35], [6.87, 5.08, 7.12], [0.13, 2.5, 0.05], [3.46, 10.15, 7.88]], "Zr": [[2.07, 8.52, 5.68], [3.96, 3.86, 7.69], [6.32, 9.7, 3.09], [10.94, 4.57, 2.06], [2.75, 4.05, 10.76], [7.58, 5.56, 1.99], [4.6, 7.29, 1.33], [10.57, 1.24, 2.73], [8.21, 9.56, 6.15], [1.41, 7.0, 0.03], [9.31, 2.56, 9.02], [7.22, 0.56, 9.65], [6.08, 3.03, 5.17]]}}, "density": {"method": "The volume that VASP's r²SCAN gave after the learned potential's quench.", "known_error": "Against 31 measured amorphous metals it was 3% high on average, and its root-mean-square error in a change was 9%.", "g_per_cm3": 7.74}}